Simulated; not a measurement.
{"formula": "Al2SiO5", "space_group": "Pnnm", "property": "electronic permittivity and Born charges", "method": {"name": "HSE06 perturbation theory, with the ions held, on the structure from r²SCAN", "program": "dft", "known_error": "In our tests of HSE06 on 19 crystals without moments, the electronic permittivity was typically 2% from the measured one, and at worst 35% too low."}, "notes": ["The indices and the reflectance, at normal incidence, hold well below the gap and above the vibrations, and the polarisability is by Clausius and Mossotti's relation. A single permittivity is a mean over directions, and the single index and the reflectance follow from the mean electronic permittivity. The principal indices are listed lowest first, and the birefringence is their spread.", "Tensors have x along a and y in the plane of a and b, and a Born tensor is that of the atom at its site's listed position, with a row for each direction of the field. An element's sites are numbered in the structure's order.", "The structure's stability wasn't tested in HSE06.", "The remaining notes are on the crystal's structure and ground state.", "The gap in r²SCAN is typically 20 to 30% too narrow, by our tests."], "values": {"electronic_permittivity": 2.62, "refractive_index": 1.62, "principal_refractive_indices": [1.614, 1.62, 1.626], "birefringence": 0.012, "reflectance_below_the_gap": 0.056, "electronic_polarisability_Å3_per_formula_unit": 7.17, "electronic_permittivity_tensor": [[2.64, 0, 0], [0, 2.62, 0], [0, 0, 2.6]], "born_charges_e": [{"site": "Al1", "mean": 2.98, "tensor": [[2.93, -0.03, 0], [-0.28, 2.92, 0], [0, 0, 3.09]]}, {"site": "Al2", "mean": 2.91, "tensor": [[2.95, 0.17, 0], [0.05, 3.13, 0], [0, 0, 2.65]]}, {"site": "Si", "mean": 3.23, "tensor": [[3.21, -0.32, 0], [-0.43, 3.29, 0], [0, 0, 3.18]]}, {"site": "O1", "mean": -1.85, "tensor": [[-1.59, -0.2, 0], [-0.17, -2.12, 0], [0, 0, -1.85]]}, {"site": "O2", "mean": -1.8, "tensor": [[-2.11, -0.17, 0], [-0.17, -2.24, 0], [0, 0, -1.05]]}, {"site": "O3", "mean": -1.84, "tensor": [[-1.9, 0.71, 0], [0.49, -1.74, 0], [0, 0, -1.86]]}, {"site": "O4", "mean": -1.81, "tensor": [[-1.74, 0.31, -0.32], [0.36, -1.62, -0.44], [-0.28, -0.4, -2.07]]}]}, "measured": ["The measured refractive index is 1.643, for light polarised along a (quoted by the Handbook of Mineralogy). In this crystal's measurements the axes have been renamed where needed, so that a, b and c should be those of about 7.80, 7.91 and 5.56 Å. The papers and the calculated cell may name them otherwise.", "The measured refractive index is 1.636, for light polarised along b (quoted by the Handbook of Mineralogy). In this crystal's measurements the axes have been renamed where needed, so that a, b and c should be those of about 7.80, 7.91 and 5.56 Å. The papers and the calculated cell may name them otherwise.", "The measured refractive index is 1.632, for light polarised along c (quoted by the Handbook of Mineralogy). In this crystal's measurements the axes have been renamed where needed, so that a, b and c should be those of about 7.80, 7.91 and 5.56 Å. The papers and the calculated cell may name them otherwise.", "An index that is measured with visible or near-infrared light lies above its long-wavelength limit, and the more so the nearer the light is to the gap.", "Measured: refractive index 1.64 (andalusite, at 589 nm, single value).", "Measured: refractive index 1.63 (andalusite, at 589 nm, birefringent).", "Measured: refractive index 1.639 (andalusite, at 589 nm, mean over directions).", "Measured: size of the birefringence 0.01 (andalusite, single crystal, average value for the natural mineral)."], "structure": {"cell": {"a": 7.791, "b": 7.897, "c": 5.558}, "sites": [["Al", "4e", 0, 0, 0.2418], ["Al", "4g", 0.1297, 0.3612, 0], ["Si", "4g", 0.2462, 0.7484, 0], ["O", "4g", 0.0773, 0.1371, 0], ["O", "4g", 0.1029, 0.5999, 0], ["O", "4g", 0.4247, 0.6376, 0], ["O", "8h", 0.2298, 0.8666, 0.2396]], "relaxed_in": "r²SCAN", "starting_structure": "a measured one from the Crystallography Open Database"}, "ground_state": {"method": "r²SCAN", "program": "dft", "energy_above_hull_meV_per_atom": 0, "magnetic_order": "none"}, "run_times": {"this_property": ["HSE06 single point (32 atoms, 8 k-points): 26 s on 16 vCPUs (AMD EPYC).", "HSE06 DFPT permittivity and Born charges with their ground state (32 atoms, 8 k-points): 4.0 min on 16 vCPUs (AMD EPYC).", "Together these used 71 vCPU-minutes."]}}